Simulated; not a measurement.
{"formula": "Sr3US6", "space_group": "R-3c", "property": "effective masses", "method": {"name": "r²SCAN+rVV10 without spin–orbit coupling or phonons, as the bare bands' conductivity masses, averaged over each edge's carriers at 300 K", "program": "The DFT code and BoltzTraP2 26.3.1"}, "notes": ["A carrier's mass is the harmonic mean over directions.", "The distance to the next band is the least at one k-point, among the states within 0.1 eV of the edge.", "A density-of-states mass gives the effective density of states at 300 K, and can lie under the conductivity mass where a band isn't parabolic.", "Values are capped at 50 mₑ. A heavier mass is only rough, and the interpolation's noise can make it far too light.", "In reality an actinide's 5f bands are much changed by spin–orbit coupling and by correlation, which are left out, so the figures for any edge that is made of them are only a rough guide.", "Coordinates of k are in the reciprocal axes of the conventional cell.", "The remaining notes are on the crystal's structure and ground state.", "With spin–orbit coupling a gap in r²SCAN+rVV10 is usually too narrow, so it needn't be nearer the real one than the gap without."], "caution": "Some of these results are doubtful; see the notes after them.", "values": {"electron_mass_mₑ": "over 50", "electron_masses_by_direction_mₑ": {"in the ab plane": "over 50", "along c": "over 50"}, "electron_density_of_states_mass_mₑ": 21, "effective_density_of_conduction_states_at_300_K_per_cm3": 2.5e+21, "conduction_bottom_at": "Γ", "distance_to_the_next_conduction_band_eV": 0.0, "hole_mass_mₑ": 1.3, "hole_masses_by_direction_mₑ": {"in the ab plane": 1.4, "along c": 1.0}, "hole_density_of_states_mass_mₑ": 2.6, "effective_density_of_valence_states_at_300_K_per_cm3": 1.1e+20, "valence_top_at": "zone-boundary point k = (0.5, 0.5, 0)", "distance_to_the_next_valence_band_eV": 0.08}, "structure": {"cell": {"a": 11.618, "c": 13.832}, "sites": [["Sr", "18e", 0.3712, 0, 0.25], ["U", "6b", 0, 0, 0], ["S", "36f", 0.0297, 0.1929, 0.3954]], "relaxed_in": "r²SCAN+rVV10", "starting_structure": "a calculated one from the Alexandria database"}, "ground_state": {"method": "r²SCAN+rVV10", "program": "dft", "energy_above_hull_meV_per_atom": 44, "magnetic_order": "none"}, "notes_on_the_results": {"notes": ["Electrons, whose edge lies at Γ: 180 mₑ in the ab plane and 110 along c, with a harmonic mean of 150. Their density-of-states mass, with all bands and valleys, is 21.2 mₑ. At the edge's own wavevector, the next band lies 0.05 eV higher. Among the states within 0.1 eV of the edge, that vertical distance falls to zero.", "With spin–orbit coupling the conduction bottom is at the zone-boundary point k = (0.5, 0.5, 0), so the electrons' masses may differ from these.", "The gap of these bands, 1.00 eV, is well under HSE06's with spin–orbit coupling, 1.91, so their edges may be other states than the real ones, or have other shapes.", "The remaining notes are on the crystal's structure and ground state.", "At its size, the gap in r²SCAN+rVV10 is typically 20 to 40% too narrow, by our tests, and can be under half the real one."], "on_the_method": {"known_error": "We have no test on bands as narrow as its electrons', whose masses depend strongly on the functional, and whose real carriers often hop as small polarons."}}, "run_times": {"this_property": ["r²SCAN+rVV10 single point with band energies, 6 runs (20 atoms, 54 k-points): from 7 s (bands at 26 k-points) to 28 s (bands at 320 k-points) on 16 vCPUs (AMD EPYC), summing to 1.9 min.", "BoltzTraP2, band interpolation and Boltzmann transport (20 atoms, 12 bands, 384 irreducible k-points): 7 s on 4 vCPUs (AMD EPYC).", "Together these used 31 vCPU-minutes."]}}